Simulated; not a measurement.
{"material": "amorphous SiO₂/largely crystalline HfO₂ with an oxide layer of 50% Ta and 50% W, at 3.6×10¹⁴ cations/cm²", "family": "thinner and thicker dipole layers between amorphous silica and largely crystalline hafnia", "design": {"dopant": "W", "codopant": "Ta", "share": 50, "cations": 4}, "added_cations_1e14_per_cm2": {"Ta": 1.81, "W": 1.81}, "method": "Learned potentials made this structure. NEP89 quenched the two films, and PET-MAD relaxed them, and then, with every mass set to 25 u, melted the middle of the stack at 5000 K, held it at 3200 K for 4.5 ps, cooled it to 1400 K in 9 ps and then to 100 K, and relaxed it. r²SCAN at 500 eV (PAW, Γ point, dipole correction) then relaxed it for up to 12 steps, towards 0.12 eV/Å. Atoms tagged 0 stayed where the potentials put them, and those tagged 2 moved as one body. The undoped stacks' and crystalline oxides' values were calculated beforehand in the DFT code, with the same PAW files. A threshold shift is the vacuum step of a blank, which is the same stack with a layer of HfO₂, less this stack's. The blank's layer has as many cations as this one. What HSE06 adds to the blank is taken from a blank with eight. No cell was tested for whether bonds still join the silica to the hafnia.", "check_against_measurements": "At this dose the method failed its check. With La, Al and Y, mean shifts from the blank were 0.165 V off, where predicting no shift gives 0.166, though the three came out in the measured order. From the stack with no layer, which wasn't the check's zero, they were 0.05 V off. The measured values were interpolated or scaled from other doses, and the other elements and quantities are unchecked at this one. Measured with Ta alone, in other stacks: about +0.1 V from a cap of unknown dose (Sato et al., VLSI Symposium 2008). No measured shift was compared for W.", "limits": "There is no silicon channel, gate metal or fixed charge, and the layer was put at the interface by hand. The potentials have no explicit long-range electrostatics. PET-MAD's energies favour large dipoles more than r²SCAN's do, so it probably exaggerates differences between layers. The slab's free faces can set its gap. The melt's height is fixed by an assumed volume for each oxide, which the added thickness mostly repeats.", "note": "This is one small glass. Its step scatters from glass to glass by 0.6 to 1.2 V, depending on the layer, so only the mean of many is a prediction. A state's shares are as the DFT code divides it among the atoms, and another division would give other shares.", "zero_of_the_shifts": "The blank only adds HfO₂ to HfO₂, which should shift nothing, yet its vacuum step lies 0.21 ± 0.05 V from that of the stack with no layer, for an unknown cause. So the zero of these shifts is unsure by about that much, and those from the blank were mostly more negative than the measured ones. This layer's mean shift is negative from the blank and positive from the stack with no layer, so the calculation doesn't show which way it moves a threshold.", "threshold_shift_of_all_cells_V": {"mean": -0.165, "standard_error": 0.078, "cells": 126, "mean_from_the_stack_with_no_layer": 0.047}, "r2SCAN": {"vacuum_step_hafnia_less_silica_eV": -0.665, "slab_gap_eV": 2.854, "highest_filled_state_shares": {"Si": 0.0, "O": 0.96, "Hf": 0.04, "Ta": 0.0, "W": 0.0}, "lowest_empty_state_shares": {"Si": 0.0, "O": 0.39, "Hf": 0.09, "Ta": 0.01, "W": 0.51}, "threshold_shift_V": -0.921, "largest_force_left_eV_per_angstrom": 0.463, "dopants": {"Ta": {"effective_coordination_number": 5.87, "oxygen_bond_angstrom": 1.997, "share_of_its_oxygens_on_Si": 0.46, "share_of_its_oxygens_on_Hf": 0.62}, "W": {"effective_coordination_number": 4.7, "oxygen_bond_angstrom": 1.856, "share_of_its_oxygens_on_Si": 0.2, "share_of_its_oxygens_on_Hf": 0.7}}, "Si_O_Si_bridges": 41, "oxygens_on_one_Si": 14, "O_O_bonds": 0}, "structure_from_the_learned_potentials": {"cell_angstrom": [10.5, 10.5, 28.0], "elements": "Si Si Si Si O Si O O O O O O O O Si O Si O O O O Si Si O Si O Si Si O Si O Si O O Si O O Si Si O Si O O O Si O Si O O O O O O O O Si O O O Si O O O O O O Si O O O Si O O O O Hf Hf Hf O O Hf O Hf O Hf O O Hf O O Hf Hf O O Hf Hf O O Hf Hf O O O O Hf O O Hf O Hf O O Hf O O O O O O O Hf O O O O Hf Hf O O O O O Hf Hf O O O O O O O O Hf Hf O O O O Ta W O O O O O O W Ta O", "tags": "101101010100101010011001100100000010100100011100110111110010110101011110122222222111122111122121111111221112212121212212111211212211122212122222111111111111111", "positions_angstrom": [[5.628, 1.288, 15.237], [0.029, 0.477, 6.112], [6.842, 0.749, 9.802], [1.291, 1.049, 9.737], [0.359, 4.674, 5.473], [9.413, 2.684, 11.088], [9.82, 3.483, 7.495], [2.662, 10.293, 17.555], [0.684, 6.24, 7.682], [1.28, 10.03, 15.284], [0.181, 1.954, 5.46], [3.672, 9.9, 7.764], [10.464, 7.19, 10.136], [10.15, 7.222, 5.484], [5.133, 3.58, 9.289], [7.643, 7.976, 5.562], [10.431, 5.937, 9.068], [6.54, 6.491, 7.36], [8.519, 3.264, 5.192], [2.289, 0.875, 10.989], [1.632, 8.947, 11.825], [5.299, 6.483, 8.372], [2.772, 0.63, 7.163], [4.305, 0.318, 15.36], [7.47, 0.617, 12.652], [7.267, 3.893, 7.414], [9.726, 9.904, 8.633], [9.254, 4.045, 13.717], [4.418, 3.445, 7.863], [9.18, 8.419, 5.988], [9.658, 9.838, 5.312], [4.358, 3.107, 6.293], [4.987, 6.878, 5.281], [2.139, 1.494, 8.391], [6.508, 4.109, 14.54], [1.559, 10.446, 6.32], [6.243, 8.787, 18.324], [0.732, 6.16, 6.052], [6.57, 6.749, 5.771], [5.215, 7.927, 9.02], [3.713, 6.039, 5.944], [9.44, 8.628, 7.607], [3.912, 6.239, 7.548], [6.164, 2.325, 9.598], [4.618, 9.416, 8.991], [3.576, 10.116, 12.966], [8.556, 4.02, 8.369], [9.779, 0.637, 7.556], [5.865, 10.41, 8.856], [6.836, 7.424, 13.829], [2.232, 6.563, 5.551], [0.205, 2.085, 10.298], [5.609, 5.164, 9.36], [8.136, 9.755, 13.161], [8.543, 3.272, 9.822], [8.192, 8.252, 13.738], [7.074, 5.351, 5.121], [8.817, 5.601, 8.692], [8.646, 1.558, 11.997], [9.993, 3.36, 5.884], [9.835, 3.818, 12.167], [3.754, 3.544, 10.236], [3.708, 4.437, 5.596], [0.573, 10.053, 9.499], [3.584, 1.677, 6.204], [9.453, 5.606, 14.156], [7.146, 3.866, 5.79], [0.943, 4.833, 9.84], [3.83, 9.438, 10.384], [8.357, 0.049, 9.481], [2.895, 9.991, 11.545], [5.812, 2.971, 5.559], [6.253, 3.597, 17.803], [0.786, 6.765, 22.826], [7.789, 6.765, 22.819], [4.289, 0.146, 21.348], [6.038, 2.811, 22.449], [7.788, 0.148, 21.35], [6.038, 4.281, 21.056], [9.541, 6.81, 20.863], [9.538, 2.81, 22.456], [8.968, 8.232, 15.198], [0.51, 3.503, 16.539], [6.163, 0.892, 16.796], [4.755, 9.789, 17.215], [6.04, 6.809, 20.863], [9.539, 4.282, 21.065], [5.99, 1.834, 18.783], [10.023, 3.122, 14.804], [4.6, 0.321, 19.024], [10.434, 6.622, 15.569], [7.789, 5.396, 21.346], [7.784, 3.958, 22.876], [9.463, 10.194, 17.391], [0.789, 5.398, 21.352], [4.36, 4.444, 17.502], [1.303, 5.882, 12.236], [7.558, 5.42, 19.295], [2.713, 5.706, 14.101], [2.94, 9.091, 14.537], [0.719, 1.454, 16.991], [3.33, 6.204, 10.573], [2.535, 1.562, 20.866], [2.537, 9.534, 21.065], [9.675, 1.475, 18.726], [0.805, 0.227, 19.168], [9.041, 2.966, 17.536], [0.786, 0.148, 21.352], [6.04, 1.558, 20.866], [6.204, 6.824, 18.799], [2.535, 6.812, 20.868], [6.602, 1.019, 13.97], [4.288, 5.397, 21.347], [4.476, 5.674, 19.078], [4.29, 6.763, 22.822], [3.954, 7.393, 13.816], [9.537, 9.533, 21.06], [4.289, 3.956, 22.874], [8.125, 7.072, 17.552], [6.039, 9.53, 21.059], [7.903, 8.86, 16.974], [7.762, 0.837, 19.189], [5.543, 5.3, 14.066], [0.788, 1.516, 22.827], [3.004, 4.272, 12.656], [8.114, 4.734, 17.492], [2.538, 2.81, 22.452], [5.762, 6.196, 16.914], [7.787, 9.207, 22.876], [0.785, 9.208, 22.877], [3.865, 8.271, 16.157], [7.461, 4.692, 15.687], [2.337, 1.878, 18.645], [2.537, 8.061, 22.453], [4.289, 9.205, 22.876], [0.788, 3.958, 22.879], [6.256, 8.763, 15.822], [7.788, 1.516, 22.825], [1.395, 7.504, 14.24], [4.288, 1.514, 22.821], [2.538, 4.283, 21.063], [9.538, 1.561, 20.869], [6.039, 8.059, 22.449], [9.537, 8.06, 22.449], [3.778, 5.568, 15.768], [7.647, 3.641, 13.474], [9.296, 7.685, 12.646], [4.14, 2.845, 18.883], [5.37, 6.994, 15.145], [2.532, 4.761, 10.944], [0.72, 2.93, 19.017], [1.275, 5.074, 15.286], [6.499, 0.43, 11.362], [2.536, 3.397, 17.098], [0.649, 8.175, 17.009], [5.488, 2.921, 15.145], [0.894, 9.962, 17.054], [0.477, 7.492, 11.937], [10.072, 5.281, 17.077]]}, "structure_after_r2SCAN": {"cell_angstrom": [10.5, 10.5, 28.0], "elements": "Si Si Si Si O Si O O O O O O O O Si O Si O O O O Si Si O Si O Si Si O Si O Si O O Si O O Si Si O Si O O O Si O Si O O O O O O O O Si O O O Si O O O O O O Si O O O Si O O O O Hf Hf Hf O O Hf O Hf O Hf O O Hf O O Hf Hf O O Hf Hf O O Hf Hf O O O O Hf O O Hf O Hf O O Hf O O O O O O O Hf O O O O Hf Hf O O O O O Hf Hf O O O O O O O O Hf Hf O O O O Ta W O O O O O O W Ta O", "tags": "101101010100101010011001100100000010100100011100110111110010110101011110122222222111122111122121111111221112212121212212111211212211122212122222111111111111111", "positions_angstrom": [[5.739, 1.97, 15.065], [0.029, 0.477, 6.112], [6.873, 0.763, 9.755], [1.257, 1.071, 9.704], [0.359, 4.674, 5.473], [9.475, 2.831, 11.026], [9.82, 3.483, 7.495], [2.67, 10.904, 17.222], [0.684, 6.24, 7.682], [1.207, 10.644, 14.949], [0.181, 1.954, 5.46], [3.672, 9.9, 7.764], [10.403, 7.132, 10.225], [10.15, 7.222, 5.484], [5.133, 3.582, 9.288], [7.643, 7.976, 5.562], [10.441, 5.951, 9.092], [6.54, 6.491, 7.36], [8.519, 3.264, 5.192], [2.218, 0.889, 10.967], [1.673, 8.884, 11.655], [5.299, 6.483, 8.372], [2.772, 0.63, 7.163], [4.358, 1.141, 15.235], [7.45, 0.975, 12.616], [7.267, 3.893, 7.414], [9.726, 9.904, 8.633], [9.395, 4.619, 13.41], [4.418, 3.445, 7.863], [9.18, 8.419, 5.988], [9.658, 9.838, 5.312], [4.358, 3.107, 6.293], [4.987, 6.878, 5.281], [2.139, 1.494, 8.391], [6.65, 4.785, 14.302], [1.559, 10.446, 6.32], [6.201, 9.45, 18.027], [0.732, 6.16, 6.052], [6.57, 6.749, 5.771], [5.208, 7.936, 9.003], [3.713, 6.039, 5.944], [9.44, 8.628, 7.607], [3.912, 6.239, 7.548], [6.166, 2.322, 9.569], [4.657, 9.438, 8.969], [3.518, 10.293, 12.894], [8.556, 4.02, 8.369], [9.779, 0.637, 7.556], [5.927, 10.402, 8.792], [6.83, 7.851, 13.621], [2.232, 6.563, 5.551], [0.198, 2.156, 10.211], [5.642, 5.154, 9.33], [8.036, 10.312, 13.547], [8.504, 3.3, 9.808], [8.185, 8.707, 13.604], [7.074, 5.351, 5.121], [8.817, 5.601, 8.692], [8.681, 1.822, 11.997], [9.993, 3.36, 5.884], [9.992, 4.04, 11.969], [3.769, 3.555, 10.24], [3.708, 4.437, 5.596], [0.574, 10.066, 9.473], [3.584, 1.677, 6.204], [9.818, 6.24, 13.498], [7.146, 3.866, 5.79], [1.016, 4.873, 9.821], [3.936, 9.569, 10.385], [8.386, 0.062, 9.465], [2.868, 10.009, 11.47], [5.812, 2.971, 5.559], [6.359, 4.167, 17.568], [0.876, 7.424, 22.568], [7.879, 7.423, 22.56], [4.379, 0.805, 21.09], [6.128, 3.469, 22.19], [7.878, 0.807, 21.092], [6.128, 4.94, 20.798], [9.63, 7.468, 20.605], [9.627, 3.469, 22.197], [8.945, 8.527, 15.061], [0.608, 4.099, 16.408], [6.39, 1.429, 16.543], [4.741, 10.44, 16.871], [6.129, 7.467, 20.605], [9.629, 4.94, 20.806], [6.083, 2.405, 18.531], [10.018, 3.839, 14.665], [4.588, 0.994, 18.696], [10.499, 7.158, 15.427], [7.879, 6.054, 21.087], [7.874, 4.617, 22.618], [9.513, 10.709, 17.18], [0.878, 6.056, 21.093], [4.47, 5.031, 17.346], [1.56, 6.071, 12.197], [7.625, 6.047, 19.038], [2.957, 5.894, 13.93], [2.707, 9.337, 14.365], [0.638, 2.009, 16.624], [3.473, 6.22, 10.437], [2.625, 2.22, 20.608], [2.627, 10.193, 20.806], [9.733, 2.06, 18.472], [0.9, 0.886, 18.907], [9.06, 3.574, 17.347], [0.876, 0.807, 21.093], [6.13, 2.217, 20.607], [6.285, 7.502, 18.564], [2.624, 7.471, 20.609], [6.491, 1.731, 13.659], [4.378, 6.055, 21.089], [4.568, 6.32, 18.857], [4.38, 7.422, 22.563], [3.863, 7.715, 13.655], [9.627, 10.191, 20.801], [4.379, 4.614, 22.616], [8.144, 7.82, 17.465], [6.129, 10.189, 20.801], [7.868, 9.522, 16.724], [7.838, 1.403, 18.951], [5.468, 5.797, 13.865], [0.878, 2.174, 22.568], [3.184, 4.364, 12.628], [8.121, 5.33, 17.252], [2.628, 3.469, 22.193], [5.902, 6.737, 16.705], [7.877, 9.865, 22.618], [0.875, 9.867, 22.618], [3.874, 8.829, 15.908], [7.655, 5.502, 15.345], [2.5, 2.446, 18.413], [2.627, 8.719, 22.194], [4.379, 9.864, 22.617], [0.878, 4.617, 22.62], [6.222, 9.304, 15.534], [7.878, 2.174, 22.567], [1.25, 7.989, 13.983], [4.377, 2.172, 22.562], [2.628, 4.941, 20.804], [9.627, 2.22, 20.611], [6.128, 8.717, 22.19], [9.627, 8.718, 22.191], [3.847, 6.116, 15.698], [7.758, 4.361, 13.179], [9.224, 8.439, 12.373], [4.256, 3.476, 18.723], [5.373, 7.545, 14.966], [2.603, 4.858, 10.927], [0.822, 3.534, 18.613], [1.39, 5.627, 15.16], [6.613, 0.46, 11.326], [2.672, 3.866, 16.849], [0.807, 8.748, 16.622], [5.74, 3.601, 15.048], [0.904, 10.602, 16.727], [0.372, 7.573, 12.042], [10.1, 5.883, 16.9]]}, "run_times": ["melt and quench of 2 cells with the learned potential PET-MAD, 64 runs (159 atoms): 2,509 to 5,052 s each on 4 vCPUs (AMD EPYC, Intel Xeon).", "r²SCAN relaxation, 128 runs (159 atoms): 104 to 680 s each on 16 vCPUs (AMD EPYC, Intel Xeon).", "HSE06 single point, 4 runs (159 atoms): 399 to 726 s each on 16 vCPUs (AMD EPYC)."]}